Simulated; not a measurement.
{"material": "amorphous Hf₀.₅Ti₀.₅O₁.₄₅N₀.₃₆ on Si", "family": "amorphous insulators on silicon, germanium and other cubic channels", "design": {"channel": "Si", "host": "Hf", "guest": "Ti", "share": 0.5, "nitrogen": 0.2}, "what": "one cell of amorphous Hf₀.₅Ti₀.₅O₁.₄₅N₀.₃₆", "formula": "Hf19Ti19N14O55", "method": "Quenched from the melt with the learned potential PET-MAD, which also gave the vibrations, and relaxed with its cell in r²SCAN (our DFT code). The gap with vibrations is from one snapshot, so its difference from the gap at rest is noisy. A gap is at Γ. It passes over one filled level for every 20 anions, and up to as many empty ones that are spread over fewer than ten atoms. The optical permittivity is from r²SCAN in VASP.", "check_against_measurements": {"summary": "This method failed its check, against internal photoemission from one group on 12 channels and photoemission from seven groups on silicon. Between channels, a change in the insulator's conduction edge over the channel's valence edge was 0.68 eV off (root mean square), where 0.5 was allowed and predicting no change gives 0.70. A change of insulator was 0.69 eV off for electrons, against 0.64, and 0.87 for holes, against 0.92. Without silica, both were about twice as far off as predicting no change. Against internal photoemission, the conduction edges of insulators other than silica lay 0.5 eV too low on silicon, on average, and 0.5 eV too high on germanium. Barriers for holes were 0.7 eV too high on average, and Al₂O₃'s and HfO₂'s on silicon 0.9 to 2.3 eV too high. Nine of the alloy channels weren't compared, SiGe among them. The channel's gap, which the barrier for electrons subtracts, is unchecked, as are the density, the permittivity and the bonds.", "properties": {}}, "caveats": ["By our own rule, a cell is partly crystallised if its cations' strongest Bragg peak is over half a perfect crystal's. Glassy ones have 0.15 to 0.4 of it, and some lie between.", "The hybrid's gaps of these glasses can miss those of real films by about 2 eV either way. Silica's is 9.9 eV against a measured 8.9 (Afanas'ev and Stesmans, 2000)."], "quench_ps": 14.4, "partly_crystallised": false, "density_g_cm3": 6.655, "optical_permittivity_zz": 5.324, "gap_ev": {"r2scan": 3.005, "hse06": 4.026, "dielectric_dependent_pbe0": 4.245, "dielectric_dependent_pbe0_with_vibrations": 4.214}, "cations": {"Hf": {"anions_around": 6.316, "median_bond_angstrom": 2.132}, "Ti": {"anions_around": 5.474, "median_bond_angstrom": 1.948}}, "largest_force_left_ev_angstrom": 0.034, "structure_from_learned_potential": {"lattice_angstrom": [[11.028, 0.0, 0.0], [0.0, 11.028, 0.0], [0.0, 0.0, 11.028]], "sites_fractional": [["O", 0.7053, 0.3273, 0.7016], ["O", 0.3585, 0.7035, 0.4848], ["O", 0.0921, 0.4922, 0.3531], ["O", 0.5822, 0.1952, 0.9051], ["N", 0.6226, 0.6019, 0.5879], ["O", 0.9578, 0.6277, 0.9289], ["Hf", 0.1151, 0.3094, 0.3978], ["Hf", 0.0524, 0.6007, 0.7818], ["Ti", 0.3925, 0.0221, 0.1018], ["Hf", 0.3767, 0.2735, 0.1979], ["Hf", 0.9732, 0.9347, 0.6601], ["Hf", 0.4651, 0.6832, 0.6378], ["Ti", 0.448, 0.2237, 0.5156], ["N", 0.8942, 0.5566, 0.6797], ["O", 0.5135, 0.1293, 0.1576], ["O", 0.2058, 0.4795, 0.0798], ["Hf", 0.2609, 0.402, 0.6733], ["O", 0.1845, 0.2772, 0.2196], ["O", 0.0975, 0.4146, 0.778], ["Ti", 0.0914, 0.5194, 0.1883], ["O", 0.9483, 0.2895, 0.3179], ["O", 0.0072, 0.3588, 0.5484], ["Ti", 0.7734, 0.6681, 0.669], ["Hf", 0.8964, 0.9805, 0.0801], ["O", 0.3994, 0.5178, 0.6563], ["O", 0.5863, 0.9526, 0.8487], ["N", 0.8195, 0.8172, 0.0536], ["O", 0.7977, 0.208, 0.477], ["N", 0.7372, 0.2588, 0.224], ["Ti", 0.5953, 0.5949, 0.9282], ["Ti", 0.3018, 0.525, 0.9555], ["Hf", 0.9678, 0.5497, 0.5054], ["O", 0.8121, 0.0316, 0.9227], ["Ti", 0.6257, 0.2416, 0.0817], ["O", 0.6008, 0.7795, 0.0251], ["N", 0.4449, 0.593, 0.0336], ["N", 0.8911, 0.1971, 0.7296], ["O", 0.1487, 0.5764, 0.6026], ["Hf", 0.4052, 0.2211, 0.8553], ["O", 0.7963, 0.7027, 0.2664], ["O", 0.2283, 0.2161, 0.7407], ["N", 0.534, 0.6824, 0.2811], ["Ti", 0.4444, 0.8892, 0.8064], ["Ti", 0.3994, 0.7754, 0.3266], ["O", 0.0317, 0.7246, 0.4442], ["O", 0.5677, 0.105, 0.5184], ["O", 0.7731, 0.9934, 0.2255], ["O", 0.4271, 0.9259, 0.4113], ["Hf", 0.1472, 0.1391, 0.1008], ["O", 0.7071, 0.6829, 0.8286], ["O", 0.2618, 0.3312, 0.5092], ["Hf", 0.899, 0.1073, 0.3506], ["O", 0.941, 0.4639, 0.1404], ["O", 0.22, 0.6255, 0.862], ["Ti", 0.8789, 0.2953, 0.145], ["N", 0.8042, 0.4619, 0.4519], ["O", 0.3727, 0.8932, 0.9769], ["O", 0.9837, 0.9027, 0.2645], ["O", 0.323, 0.0922, 0.5606], ["N", 0.8996, 0.9617, 0.4876], ["O", 0.6738, 0.8562, 0.3974], ["Hf", 0.6739, 0.8347, 0.2027], ["N", 0.7924, 0.2737, 0.9906], ["O", 0.4692, 0.7199, 0.8211], ["O", 0.3299, 0.3903, 0.8662], ["O", 0.8245, 0.8456, 0.7246], ["O", 0.0787, 0.957, 0.0522], ["Hf", 0.0578, 0.2351, 0.8043], ["Ti", 0.503, 0.512, 0.1939], ["Ti", 0.4379, 0.7642, 0.0653], ["Ti", 0.5691, 0.9443, 0.4957], ["N", 0.258, 0.0093, 0.2041], ["O", 0.6397, 0.4742, 0.2906], ["Hf", 0.8669, 0.6357, 0.0784], ["Ti", 0.7119, 0.3436, 0.3814], ["O", 0.0569, 0.7754, 0.6925], ["Hf", 0.1858, 0.7605, 0.5469], ["O", 0.959, 0.1354, 0.1667], ["Hf", 0.253, 0.0271, 0.4017], ["O", 0.3723, 0.0472, 0.7976], ["O", 0.5663, 0.3456, 0.483], ["O", 0.4875, 0.8891, 0.1872], ["Hf", 0.1426, 0.8452, 0.1915], ["O", 0.306, 0.8529, 0.6878], ["O", 0.084, 0.04, 0.7644], ["Hf", 0.7315, 0.8583, 0.887], ["O", 0.0513, 0.678, 0.1637], ["N", 0.4455, 0.2899, 0.6776], ["O", 0.8248, 0.6998, 0.5032], ["O", 0.7066, 0.5571, 0.0447], ["O", 0.1433, 0.9482, 0.5573], ["O", 0.5391, 0.861, 0.6344], ["O", 0.3721, 0.1821, 0.3574], ["Ti", 0.8474, 0.3049, 0.6074], ["O", 0.5713, 0.4746, 0.8243], ["O", 0.3041, 0.7416, 0.1823], ["O", 0.3785, 0.4453, 0.27], ["Ti", 0.8974, 0.8247, 0.397], ["Ti", 0.242, 0.0252, 0.6886], ["Hf", 0.6844, 0.6161, 0.4013], ["N", 0.3196, 0.1681, 0.0272], ["N", 0.5186, 0.3617, 0.1021], ["O", 0.2152, 0.8436, 0.368], ["Ti", 0.5617, 0.4169, 0.6629], ["O", 0.0901, 0.1214, 0.3963], ["O", 0.0547, 0.2303, 0.9771], ["Ti", 0.7535, 0.1998, 0.852]]}, "structure_after_r2scan": {"lattice_angstrom": [[11.054, -0.018, 0.084], [-0.018, 11.032, -0.032], [0.084, -0.032, 11.003]], "sites_fractional": [["O", 0.7141, 0.3199, 0.7032], ["O", 0.355, 0.7068, 0.4877], ["O", 0.0904, 0.4946, 0.3517], ["O", 0.5855, 0.1936, 0.9022], ["N", 0.6224, 0.5988, 0.586], ["O", 0.9553, 0.6313, 0.9281], ["Hf", 0.1106, 0.3133, 0.3963], ["Hf", 0.052, 0.6054, 0.7802], ["Ti", 0.3947, 0.0207, 0.1021], ["Hf", 0.3786, 0.2709, 0.2008], ["Hf", 0.9702, 0.9475, 0.669], ["Hf", 0.4635, 0.6782, 0.6361], ["Ti", 0.4613, 0.2155, 0.5181], ["N", 0.8937, 0.5642, 0.679], ["O", 0.5167, 0.1319, 0.1539], ["O", 0.2022, 0.4802, 0.0837], ["Hf", 0.2613, 0.3998, 0.6743], ["O", 0.1892, 0.2713, 0.2231], ["O", 0.0941, 0.4139, 0.7735], ["Ti", 0.0874, 0.5285, 0.1888], ["O", 0.9462, 0.2881, 0.3126], ["O", 0.9968, 0.3591, 0.5453], ["Ti", 0.7719, 0.6712, 0.6681], ["Hf", 0.8956, 0.9809, 0.0758], ["O", 0.4018, 0.5124, 0.6536], ["O", 0.5832, 0.949, 0.8497], ["N", 0.8157, 0.8184, 0.0529], ["O", 0.7978, 0.2027, 0.4673], ["N", 0.7372, 0.2711, 0.2106], ["Ti", 0.5951, 0.5924, 0.9293], ["Ti", 0.2993, 0.524, 0.9569], ["Hf", 0.9651, 0.5535, 0.5039], ["O", 0.8137, 0.0268, 0.9181], ["Ti", 0.6261, 0.2434, 0.0757], ["O", 0.5982, 0.7753, 0.0243], ["N", 0.4416, 0.5925, 0.034], ["N", 0.8972, 0.174, 0.7194], ["O", 0.1469, 0.583, 0.6029], ["Hf", 0.4074, 0.2215, 0.8583], ["O", 0.7921, 0.7008, 0.261], ["O", 0.2287, 0.2162, 0.7443], ["N", 0.5295, 0.6825, 0.2794], ["Ti", 0.44, 0.8869, 0.8064], ["Ti", 0.3969, 0.7753, 0.3285], ["O", 0.0309, 0.7284, 0.4452], ["O", 0.577, 0.0978, 0.5286], ["O", 0.7704, 0.9969, 0.2198], ["O", 0.4308, 0.9267, 0.4114], ["Hf", 0.1493, 0.1378, 0.0998], ["O", 0.7037, 0.6819, 0.8277], ["O", 0.2488, 0.3313, 0.5113], ["Hf", 0.9087, 0.1005, 0.3477], ["O", 0.9408, 0.4676, 0.1394], ["O", 0.2189, 0.6222, 0.8623], ["Ti", 0.8834, 0.2967, 0.139], ["N", 0.8086, 0.4692, 0.4353], ["O", 0.3716, 0.8908, 0.979], ["O", 0.9799, 0.9122, 0.2701], ["O", 0.3277, 0.094, 0.5639], ["N", 0.8998, 0.9631, 0.4932], ["O", 0.6787, 0.8534, 0.3963], ["Hf", 0.6746, 0.837, 0.2003], ["N", 0.8005, 0.2696, 0.9803], ["O", 0.4646, 0.7181, 0.8194], ["O", 0.3288, 0.3892, 0.8676], ["O", 0.8226, 0.847, 0.7235], ["O", 0.0803, 0.9567, 0.0572], ["Hf", 0.0578, 0.2344, 0.806], ["Ti", 0.5001, 0.5102, 0.1941], ["Ti", 0.436, 0.7627, 0.0672], ["Ti", 0.5715, 0.9391, 0.4962], ["N", 0.261, 0.0121, 0.2066], ["O", 0.6282, 0.4699, 0.2966], ["Hf", 0.8629, 0.6367, 0.0788], ["Ti", 0.7211, 0.3452, 0.3745], ["O", 0.0555, 0.7832, 0.6989], ["Hf", 0.1811, 0.7662, 0.5516], ["O", 0.959, 0.1349, 0.1626], ["Hf", 0.2564, 0.0329, 0.4063], ["O", 0.3747, 0.0486, 0.8007], ["O", 0.5782, 0.3389, 0.4882], ["O", 0.4882, 0.8898, 0.1863], ["Hf", 0.1406, 0.8494, 0.1985], ["O", 0.3035, 0.8569, 0.6909], ["O", 0.0895, 0.0403, 0.7793], ["Hf", 0.7279, 0.8568, 0.8858], ["O", 0.0467, 0.6858, 0.1646], ["N", 0.4479, 0.2884, 0.677], ["O", 0.8223, 0.6983, 0.5007], ["O", 0.7043, 0.555, 0.0449], ["O", 0.1408, 0.9578, 0.5657], ["O", 0.5389, 0.8558, 0.6333], ["O", 0.3833, 0.1832, 0.362], ["Ti", 0.8492, 0.2853, 0.6043], ["O", 0.5736, 0.471, 0.8233], ["O", 0.2999, 0.7437, 0.1862], ["O", 0.3759, 0.443, 0.2702], ["Ti", 0.8943, 0.8273, 0.403], ["Ti", 0.2424, 0.029, 0.6944], ["Hf", 0.6827, 0.6148, 0.3974], ["N", 0.3219, 0.1657, 0.027], ["N", 0.5165, 0.3622, 0.0971], ["O", 0.2135, 0.8521, 0.3738], ["Ti", 0.5657, 0.4136, 0.6621], ["O", 0.0914, 0.1233, 0.3968], ["O", 0.0606, 0.2362, 0.9792], ["Ti", 0.7535, 0.1943, 0.8464]]}, "run_times": ["r²SCAN and HSE06 on the channel's crystal in our DFT code (8 atoms): 26 s on 16 vCPUs (Intel Xeon).", "melt, quench and vibrations of the glass with PET-MAD, 6 runs (107 atoms): 1,925 to 3,617 s each on 4 vCPUs (AMD EPYC).", "r²SCAN relaxation of the glass in our DFT code, 6 runs (107 atoms): 217 to 420 s each on 16 vCPUs (AMD EPYC).", "levels of the glass in our DFT code, once with HSE06 and twice with dielectric-dependent PBE0, 6 runs (107 atoms): 442 to 1,060 s each on 16 vCPUs (AMD EPYC, Intel Xeon).", "melt and quench of the insulator on the channel with PET-MAD, 10 runs (221 atoms): 563 to 1,511 s each on 16 vCPUs (AMD EPYC, Intel Xeon).", "r²SCAN relaxation of the stack in our DFT code, 10 runs (221 atoms): 122 to 383 s each on 16 vCPUs (AMD EPYC, Intel Xeon)."]}